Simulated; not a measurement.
{"formula": "Ca6CrN5", "space_group": "P6_3/mcm", "property": "electric field gradients and quadrupole couplings", "method": {"name": "r²SCAN", "program": "dft", "known_error": "In our tests on 74 crystals, none a known magnet or with a U, 83 quadrupole couplings lay typically 10% from the measured ones, but small ones can be far off, and in four salts with nearly degenerate d orbitals Fe's Mössbauer splittings were mostly 1.6 to 3 times too large."}, "notes": ["The gradients are for atoms at rest. Vzz is the tensor's principal value of largest size. A coupling is the size of eQVzz/h, for the isotope's tabulated quadrupole moment Q (Stone, IAEA, INDC(NDS)-0833, 2021). A site's number counts its element's sites in the structure's order.", "The remaining notes are on the crystal's structure and ground state.", "r²SCAN can choose the wrong magnetic order, or give one to a crystal that really has none."], "caution": "Some of these results are doubtful; see the notes after them.", "structure": {"cell": {"a": 6.223, "c": 12.244}, "sites": [["Ca", "12k", 0.3975, 0, 0.1186], ["Cr", "2a", 0, 0, 0.25], ["N", "4d", "1/3", "2/3", 0], ["N", "6g", 0.7142, 0, 0.25]], "relaxed_in": "r²SCAN", "starting_structure": "a guess, made by putting other elements into another crystal's structure, and relaxing or resizing it with learned potentials"}, "values": {"sites": {"Ca": {"Vzz_1e21_V_per_m2": 3.96, "asymmetry": 0.13, "isotope": "43Ca", "quadrupole_coupling_size_MHz": 3.91, "highest_NQR_line_MHz": 0.836}, "Cr": {"Vzz_1e21_V_per_m2": -7.61, "asymmetry": 0.97, "isotope": "53Cr", "quadrupole_coupling_size_MHz": 27.6, "highest_NQR_line_MHz": 15.8}, "N1": {"Vzz_1e21_V_per_m2": -0.54, "asymmetry": 0.17, "Vzz_axis": "along c", "isotope": "14N", "quadrupole_coupling_size_MHz": 0.265, "highest_NQR_line_MHz": 0.21}, "N2": {"Vzz_1e21_V_per_m2": -3.29, "asymmetry": 0.73, "Vzz_axis": "at right angles to c (towards a neighbouring Cr)", "isotope": "14N", "quadrupole_coupling_size_MHz": 1.63, "highest_NQR_line_MHz": 1.52}}}, "ground_state": {"method": "r²SCAN", "program": "dft", "energy_above_hull_meV_per_atom": 18, "magnetic_order": "antiferromagnetic"}, "notes_on_the_results": {"notes": ["By Löwdin's projections, N1's p orbital along the axis of Vzz holds 1.47 electrons, and the two across it 1.45 each on average; N2's p orbital along the axis of Vzz holds 1.45 electrons, and the two across it 1.39 each on average. These counts move charge from anions to cations, so they compare only between sites with like neighbours, and to about 0.03 electron. In our tests an imbalance of under 0.2 electron followed the gradient poorly.", "The gradients are those of the magnetic state, whose order, uneven filling of the orbitals or slight distortion can give a site a gradient or an asymmetry that the structure's symmetry forbids. Where it makes a site's atoms differ, the largest is given. Vzz runs from −3.29 to −1.29 at N2 and from +3.05 to +3.96 at Ca. An NQR line leaves out the hyperfine field of that order, which would split it.", "Where the asymmetry is near 1, Vzz's sign and axis say little.", "The remaining notes are on the crystal's structure and ground state.", "A distortion to a lower symmetry strains the crystal by up to 0.6% and shifts atoms by up to 0.09 Å, which is averaged out in the structure that is given.", "Without a U, the gap in r²SCAN of a compound with moments on an open d shell can be several times too narrow."]}, "run_times": {"this_property": ["r²SCAN single point with electric field gradients (48 atoms, 54 k-points, spin-polarised): 69 s on 16 vCPUs (AMD EPYC).", "r²SCAN single point (48 atoms, 54 k-points, spin-polarised): 2.0 min on 16 vCPUs (AMD EPYC).", "Together these used 50 vCPU-minutes."]}}